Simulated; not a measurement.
{"formula": "KNa2CuBr4", "space_group": "Cmcm", "property": "orbital make-up of the electronic states", "method": {"name": "r²SCAN+rVV10, with Löwdin's projections of the states", "program": "our DFT code", "known_error": "In our tests on 61 crystals, our DFT code and VASP agreed within 0.05 eV on a centre and 1 point on a share nine times in ten, but another choice of orbitals often changes a share by 10 to 60% of itself, and typically moves a centre by 0.1 eV, or by 0.3 for an early metal's d and 0.7 for a metal's p."}, "notes": ["Our DFT code projects the states on free atoms' orbitals, made orthogonal by Löwdin's method, and our own script averages over energy, so counts and shares are approximate.", "A shell's centre is the mean energy of the middle 80% of its filled states, over all its element's atoms, and its marks are the means around their 10% and 90% points. Its count includes its share of the bonds, so a formally empty shell has one too.", "Energies are from the valence-band top, and states are counted down to −12 eV, or −17 for K 3p and Br 4p. A shell may have gaps between its marks, so its centre is a mean and needn't be a level. Weight in a distant band can pull a mark far out, and the centre too.", "The shares of the highest filled and the lowest empty state are means over any states that are degenerate with them. Those within 0.3 eV can differ, since a flatter band nearby can outweigh that state.", "These states are calculated without spin–orbit coupling, which would split Br 4p.", "The remaining notes are on the crystal's structure and ground state.", "r²SCAN binds monovalent Cu in halides too weakly against divalent Cu and the metal, by 0.3 to 0.5 eV for each Cu atom in our tests against measurement. So it makes the real CuCl, CuBr and CuI unstable, and halides with less Cu too stable.", "r²SCAN+rVV10 puts Cu's and Ag's filled d levels too high, so such a compound's gap is typically 1 to 2 eV too narrow, and can close."], "caution": "Some of these results are doubtful; see the notes after them.", "structure": {"cell": {"a": 4.161, "b": 14.099, "c": 14.589}, "sites": [["K", "4c", 0, 0.1146, 0.25], ["Na", "8f", 0, 0.3707, 0.0542], ["Cu", "4c", 0, 0.8405, 0.25], ["Br", "4a", 0, 0, 0], ["Br", "4c", 0, 0.4352, 0.25], ["Br", "8f", 0, 0.2656, 0.6178]], "relaxed_in": "r²SCAN+rVV10", "starting_structure": "a calculated one from the Alexandria database"}, "values": {"filled_shells": {"K 3p": {"electrons_per_atom": 6.0, "centre_eV": -13.67, "lower_mark_eV": -13.7, "upper_mark_eV": -13.6}, "Cu 3d": {"electrons_per_atom": 9.9, "centre_eV": -0.67, "lower_mark_eV": -2.8, "upper_mark_eV": -0.2}, "Br 4p": {"electrons_per_atom": 5.7, "centre_eV": -3.01, "lower_mark_eV": -4.3, "upper_mark_eV": -1.6}}, "shares_within_0.3_eV_of_the_valence_band_top_percent": {"Cu 3d": 77, "Br 4p": 21, "the rest": 2}, "shares_within_0.3_eV_of_the_conduction_band_bottom_percent": {"Br 4p": 7, "the rest": 93}, "shares_of_the_highest_filled_state_percent": {"Cu 3d": 74, "Br 4p": 25, "the rest": 1}, "shares_of_the_lowest_empty_state_percent": {"Br 4p": 4, "the rest": 96}}, "ground_state": {"method": "r²SCAN+rVV10", "program": "our DFT code", "energy_above_hull_meV_per_atom": 22, "magnetic_order": "none"}, "notes_on_the_results": {"notes": ["The highest energy at which K 3p holds most of the states is −13.60 eV, and the next band begins 8.35 eV above that.", "The rest of the states lies in shells that aren't named, such as most elements' outer s, or in no orbital, as between the atoms. At the conduction-band bottom it is so large that the named shells are a poor description. Most metals' empty p shells aren't projected on, so their neighbours' counts and shares take in part of that weight."]}, "run_times": {"this_property": ["Our DFT code, r²SCAN+rVV10 single point with density of states (16 atoms, 147 k-points, 784-point k-mesh for the density of states): 60 s on 16 vCPUs (Intel Xeon)."]}}